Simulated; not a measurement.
{"formula": "Cu3NbTe4", "space_group": "P-43m", "property": "infrared spectrum", "method": {"name": "r²SCAN+rVV10, from the harmonic vibrations at Γ and the Born charges, with the response to a field in r²SCAN", "program": "dft", "known_error": "In our tests of r²SCAN on 200 measured infrared and Raman lines of 41 crystals, half of the frequencies were within 1.6% and nine in ten within 7%, soft ones worst, but no intensity was compared with a measurement."}, "notes": ["By symmetry, the optical modes are A1 + E, seen in Raman spectra alone; 4T2, seen in both Raman and infrared spectra; and 2T1, seen in neither.", "Only a few kinds of bond are examined in naming a mode's motion, so it may also stretch others.", "The lines are at their harmonic, transverse frequencies. Stability away from Γ wasn't calculated. Intensities are areas, averaged over directions and for a mole of the formula as it's written. A relative one has the largest as 100, and is null where symmetry forbids the line. Only the main shares of the kinetic energy are given.", "The values leave out spin–orbit coupling.", "The remaining notes are on the crystal's structure and ground state.", "r²SCAN+rVV10 puts Cu's and Ag's filled d levels too high, so such a compound's gap is typically 0.6 to 1.1 eV too narrow, and can close."], "values": {"infrared_active_lines": 4, "strongest_line_cm-1": 264, "its_intensity_km_per_mol": 91.6, "total_intensity_km_per_mol": 126, "highest_polar_longitudinal_frequency_cm-1": 266, "lines": [{"frequency_cm-1": 65, "symmetry": "T1", "relative_intensity": null, "raman_active": false, "kinetic_energy": "Te 63%, Cu 37%"}, {"frequency_cm-1": 102, "symmetry": "T2", "relative_intensity": 34, "raman_active": true, "kinetic_energy": "Te 76%"}, {"frequency_cm-1": 134, "symmetry": "E", "relative_intensity": null, "raman_active": true, "kinetic_energy": "Te 100%"}, {"frequency_cm-1": 144, "symmetry": "T2", "relative_intensity": 1, "raman_active": true, "kinetic_energy": "Cu 87%", "motion": "stretches Cu–Te"}, {"frequency_cm-1": 167, "symmetry": "T1", "relative_intensity": null, "raman_active": false, "kinetic_energy": "Cu 63%, Te 37%", "motion": "stretches Cu–Te"}, {"frequency_cm-1": 173, "symmetry": "T2", "relative_intensity": 3, "raman_active": true, "kinetic_energy": "Cu 71%, Te 28%", "motion": "stretches Cu–Te"}, {"frequency_cm-1": 178, "symmetry": "A1", "relative_intensity": null, "raman_active": true, "kinetic_energy": "Te 100%"}, {"frequency_cm-1": 264, "symmetry": "T2", "relative_intensity": 100, "raman_active": true, "kinetic_energy": "Nb 64%, Te 30%", "motion": "stretches Nb–Te"}]}, "structure": {"cell": {"a": 5.906}, "sites": [["Cu", "3c", 0, 0.5, 0.5], ["Nb", "1b", 0.5, 0.5, 0.5], ["Te", "4e", 0.2408, 0.2408, 0.2408]], "relaxed_in": "r²SCAN+rVV10", "starting_structure": "a calculated one from the Materials Project"}, "ground_state": {"method": "r²SCAN+rVV10", "program": "dft", "energy_above_hull_meV_per_atom": 0, "magnetic_order": "none"}, "notes_on_the_results": {"notes": ["The Born charges, as means over directions and each element's atoms, are 0.22 for Cu, 1.05 for Nb and −0.43 for Te. A line's dipole needn't follow from the mean Born charges, since their principal values run from −1.64 to 0.18 for Te. A flat surface's strongest phonon polariton, at which the permittivity is −1, lies at 265 cm⁻¹."]}, "run_times": {"this_property": ["r²SCAN+rVV10 finite-difference Γ-point phonons with their ground state (8 atoms, 5×5×5 k-mesh): 33 s on 16 vCPUs (AMD EPYC).", "r²SCAN DFPT permittivity and Born charges with their ground state (8 atoms, 5×5×5 k-mesh, further k-points of its own for the field's response): 46 s on 4 vCPUs (AMD EPYC).", "Together these used 12 vCPU-minutes."]}}